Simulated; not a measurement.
{"formula": "Ti3SnO8", "space_group": "Immm", "property": "infrared spectrum", "method": {"name": "r²SCAN, from the harmonic vibrations at Γ and the Born charges", "program": "dft", "known_error": "In our tests of r²SCAN on 200 measured infrared and Raman lines of 41 crystals, half of the frequencies were within 1.6% and nine in ten within 7%, soft ones worst, but no intensity was compared with a measurement."}, "notes": ["By symmetry, the optical modes are 5Ag + 3B1g + 4B2g + 3B3g, seen in Raman spectra alone; 5B1u + 6B2u + 6B3u, seen in infrared spectra alone; and Au, seen in neither.", "The lines are at their harmonic, transverse frequencies, and a negative one is imaginary. Stability away from Γ wasn't calculated. Intensities are areas, averaged over directions and for a mole of the formula as it's written. A relative one has the largest as 100, and is null where symmetry forbids the line. Brackets give the direction of the field that is absorbed. Only the main shares of the kinetic energy are given. A line with no motion named may still stretch bonds.", "The values leave out spin–orbit coupling.", "The remaining notes are on the crystal's structure and ground state.", "Another structure of this formula, one from Alexandria in space group P2, lies 14 meV per atom below the crystal.", "The gap in r²SCAN is typically 20 to 30% too narrow, by our tests."], "caution": "Some of these results are doubtful; see the notes after them.", "values": {"infrared_active_lines": 17, "strongest_line_cm-1": null, "as_calculated_for_the_unstable_structure": {"strongest_line_cm-1": 233, "its_intensity_km_per_mol": 4696, "total_intensity_km_per_mol": 23984, "highest_polar_longitudinal_frequency_cm-1": 798, "lines": [{"frequency_cm-1": -58, "symmetry": "B2u (∥ b)", "relative_intensity": 93, "raman_active": false, "kinetic_energy": "Ti 65%, O 19%, Sn 17%", "motion": "stretches Ti–O"}, {"frequency_cm-1": -41, "symmetry": "B3u (∥ a)", "relative_intensity": 71, "raman_active": false, "kinetic_energy": "Ti 79%", "motion": "stretches Ti–O"}, {"frequency_cm-1": 50, "symmetry": "B2g", "relative_intensity": null, "raman_active": true, "kinetic_energy": "Ti 92%", "motion": "stretches Ti–O"}, {"frequency_cm-1": 100, "symmetry": "B1u (∥ c)", "relative_intensity": 83, "raman_active": false, "kinetic_energy": "Ti 61%, O 39%", "motion": "stretches Ti–O"}, {"frequency_cm-1": 141, "symmetry": "B3g", "relative_intensity": null, "raman_active": true, "kinetic_energy": "O 100%"}, {"frequency_cm-1": 146, "symmetry": "B2u (∥ b)", "relative_intensity": 52, "raman_active": false, "kinetic_energy": "O 65%, Sn 26%"}, {"frequency_cm-1": 157, "symmetry": "B2g", "relative_intensity": null, "raman_active": true, "kinetic_energy": "O 93%"}, {"frequency_cm-1": 230, "symmetry": "B1u (∥ c)", "relative_intensity": 10, "raman_active": false, "kinetic_energy": "Sn 57%, O 30%"}, {"frequency_cm-1": 233, "symmetry": "B3u (∥ a)", "relative_intensity": 100, "raman_active": false, "kinetic_energy": "O 63%, Sn 29%", "motion": "stretches Ti–O"}, {"frequency_cm-1": 269, "symmetry": "B1g", "relative_intensity": null, "raman_active": true, "kinetic_energy": "Ti 99%"}, {"frequency_cm-1": 278, "symmetry": "Au", "relative_intensity": null, "raman_active": false, "kinetic_energy": "O 100%"}, {"frequency_cm-1": 281, "symmetry": "B3g", "relative_intensity": null, "raman_active": true, "kinetic_energy": "O 100%"}, {"frequency_cm-1": 281, "symmetry": "B2u (∥ b)", "relative_intensity": 4, "raman_active": false, "kinetic_energy": "O 84%, Sn 16%"}, {"frequency_cm-1": 355, "symmetry": "B1u (∥ c)", "relative_intensity": 0, "raman_active": false, "kinetic_energy": "Ti 50%, O 43%"}, {"frequency_cm-1": 379, "symmetry": "B2u (∥ b)", "relative_intensity": 9, "raman_active": false, "kinetic_energy": "Ti 62%, O 36%"}, {"frequency_cm-1": 394, "symmetry": "B3u (∥ a)", "relative_intensity": 6, "raman_active": false, "kinetic_energy": "Ti 71%, Sn 24%"}, {"frequency_cm-1": 425, "symmetry": "B3g", "relative_intensity": null, "raman_active": true, "kinetic_energy": "O 100%"}, {"frequency_cm-1": 433, "symmetry": "B2g", "relative_intensity": null, "raman_active": true, "kinetic_energy": "O 100%", "motion": "stretches Ti–O"}, {"frequency_cm-1": 433, "symmetry": "B3u (∥ a)", "relative_intensity": 5, "raman_active": false, "kinetic_energy": "O 96%", "motion": "stretches Ti–O"}, {"frequency_cm-1": 451, "symmetry": "B1g", "relative_intensity": null, "raman_active": true, "kinetic_energy": "O 99%", "motion": "stretches Ti–O"}, {"frequency_cm-1": 458, "symmetry": "B2g", "relative_intensity": null, "raman_active": true, "kinetic_energy": "O 100%"}, {"frequency_cm-1": 459, "symmetry": "Ag", "relative_intensity": null, "raman_active": true, "kinetic_energy": "Ti 96%"}, {"frequency_cm-1": 464, "symmetry": "B1u (∥ c)", "relative_intensity": 14, "raman_active": false, "kinetic_energy": "O 65%, Ti 32%", "motion": "stretches Ti–O"}, {"frequency_cm-1": 470, "symmetry": "B1g", "relative_intensity": null, "raman_active": true, "kinetic_energy": "O 100%", "motion": "stretches Sn–O and Ti–O"}, {"frequency_cm-1": 482, "symmetry": "B2u (∥ b)", "relative_intensity": 23, "raman_active": false, "kinetic_energy": "O 68%, Ti 27%"}, {"frequency_cm-1": 485, "symmetry": "Ag", "relative_intensity": null, "raman_active": true, "kinetic_energy": "O 98%"}, {"frequency_cm-1": 497, "symmetry": "B3u (∥ a)", "relative_intensity": 6, "raman_active": false, "kinetic_energy": "O 93%", "motion": "stretches Sn–O and Ti–O"}, {"frequency_cm-1": 550, "symmetry": "B2u (∥ b)", "relative_intensity": 7, "raman_active": false, "kinetic_energy": "O 96%", "motion": "stretches Sn–O"}, {"frequency_cm-1": 586, "symmetry": "B1u (∥ c)", "relative_intensity": 26, "raman_active": false, "kinetic_energy": "O 91%", "motion": "stretches Sn–O and Ti–O"}, {"frequency_cm-1": 596, "symmetry": "Ag", "relative_intensity": null, "raman_active": true, "kinetic_energy": "O 100%", "motion": "stretches Ti–O"}, {"frequency_cm-1": 704, "symmetry": "Ag", "relative_intensity": null, "raman_active": true, "kinetic_energy": "O 99%", "motion": "stretches Ti–O"}, {"frequency_cm-1": 712, "symmetry": "B3u (∥ a)", "relative_intensity": 0, "raman_active": false, "kinetic_energy": "O 98%", "motion": "stretches Ti–O"}, {"frequency_cm-1": 795, "symmetry": "Ag", "relative_intensity": null, "raman_active": true, "kinetic_energy": "O 100%", "motion": "stretches Ti–O"}]}}, "structure": {"cell": {"a": 6.032, "b": 6.565, "c": 6.568}, "sites": [["Ti", "2a", 0, 0, 0], ["Ti", "4f", 0.2513, 0.5, 0], ["Sn", "2b", 0, 0.5, 0.5], ["O", "4i", 0, 0, 0.3072], ["O", "4j", 0.5, 0, 0.3105], ["O", "8n", 0.2384, 0.1997, 0]], "relaxed_in": "r²SCAN", "starting_structure": "an ordered model of a disordered alloy, made by putting other elements into a structure from the Materials Project or the Crystallography Open Database and relaxing it with the learned potential PET-OMat"}, "ground_state": {"method": "r²SCAN", "program": "dft", "energy_above_hull_meV_per_atom": 37, "magnetic_order": "none"}, "notes_on_the_results": {"notes": ["The second strongest line, at 58i cm⁻¹, is 93% as strong as the strongest, so a small error could make them change places. No line or strength counts as a value, since the structure is unstable.", "The Born charges, as means over directions and each element's atoms, are 6.37 for Ti, 4.78 for Sn and −2.99 for O.", "An imaginary frequency means that in r²SCAN the crystal would distort along that vibration. Moving the atoms along the vibration at 58i cm⁻¹ would lower the space group to Imm2."]}, "run_times": {"this_property": ["r²SCAN DFPT Γ-point phonons, permittivity and Born charges with their ground state (12 atoms, 108 k-points, 108-point k-mesh for the density and further k-points of its own for the field's response): 26 s on 16 vCPUs (AMD EPYC)."]}}